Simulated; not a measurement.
{"series": "A free film of tetragonal (P4₂/nmc) HfO2 with (100) faces, 8 layers of cations thick, at its crystal's own lattice, with n × (O replaced by NH) on each face of the cell", "what_changes": "the number n", "about": "These values are gathered from the members' own records, and the series may have further members that aren't given here. A pair of members is compared in the methods that have both. The methods disagree on it if two put it in opposite orders, each by more than any stated margin, and it's otherwise too close to tell if one is within that margin. Signs are counted likewise. A percentage is null where the mean size is within the margin. Agreement between methods doesn't show that they're right.", "quantities": [{"quantity": "the mean surface energy of its two faces, against free NH3 and H2O at 0 K, in J/m²", "methods_and_checks": ["Single points, in VASP unless another code is named, on r²SCAN+rVV10 structures that the learned potential PET-MAD searched, at 0 K with static nuclei. One-shot HSE06 is HSE06's energy and levels on r²SCAN+rVV10's orbitals, without self-consistency. It hasn't been checked against measurements. A search with twice the effort, from another seed, found a lower form, by over 0.02 J/m², in 3 of 34 films with an ending or moved ions that keep their phase. The largest gain was 0.09 J/m², or 8% of their mean surface energy. The records give the forms so found, but a film with no such start may have missed as much."], "members": [{"member": "n = 1", "note": "A film that we count as having left this phase is 0.15 J/m² lower in r²SCAN+rVV10. Any faces with which it leaves its phase are passed over, so its faces needn't be those that it has at other thicknesses.", "r²SCAN+rVV10": 2.312, "r²SCAN": 2.063, "PBEsol": 1.869, "LDA": 2.14, "one-shot HSE06": 1.871, "HSE06": 1.867}, {"member": "n = 3", "note": "A film that we count as having left this phase is 0.13 J/m² lower in r²SCAN+rVV10. Any faces with which it leaves its phase are passed over, so its faces needn't be those that it has at other thicknesses.", "r²SCAN+rVV10": 3.094, "r²SCAN": 2.872, "PBEsol": 2.6, "LDA": 2.871, "one-shot HSE06": 2.618, "HSE06": 2.613}], "agreement": {"margin": 0.02, "all methods": {"on_each_member's_sign": {"agree": 2, "disagree": 0}, "on_each_pair's_order": {"agree": 1, "disagree": 0}}, "r²SCAN against r²SCAN+rVV10": {"on_each_member's_sign": {"agree": 2, "disagree": 0}, "on_each_pair's_order": {"agree": 1, "disagree": 0}, "mean_difference": -0.235, "mean_absolute_difference_as_percent_of_the_mean_size": 8.7, "mean_absolute_difference_in_changes_between_members_as_percent_of_their_mean_size": 3.5}, "PBEsol against r²SCAN+rVV10": {"on_each_member's_sign": {"agree": 2, "disagree": 0}, "on_each_pair's_order": {"agree": 1, "disagree": 0}, "mean_difference": -0.468, "mean_absolute_difference_as_percent_of_the_mean_size": 17.3, "mean_absolute_difference_in_changes_between_members_as_percent_of_their_mean_size": 6.5}, "LDA against r²SCAN+rVV10": {"on_each_member's_sign": {"agree": 2, "disagree": 0}, "on_each_pair's_order": {"agree": 1, "disagree": 0}, "mean_difference": -0.197, "mean_absolute_difference_as_percent_of_the_mean_size": 7.3, "mean_absolute_difference_in_changes_between_members_as_percent_of_their_mean_size": 6.5}, "one-shot HSE06 against r²SCAN+rVV10": {"on_each_member's_sign": {"agree": 2, "disagree": 0}, "on_each_pair's_order": {"agree": 1, "disagree": 0}, "mean_difference": -0.458, "mean_absolute_difference_as_percent_of_the_mean_size": 17.0, "mean_absolute_difference_in_changes_between_members_as_percent_of_their_mean_size": 4.5}, "HSE06 against r²SCAN+rVV10": {"on_each_member's_sign": {"agree": 2, "disagree": 0}, "on_each_pair's_order": {"agree": 1, "disagree": 0}, "mean_difference": -0.463, "mean_absolute_difference_as_percent_of_the_mean_size": 17.1, "mean_absolute_difference_in_changes_between_members_as_percent_of_their_mean_size": 4.6}}}, {"quantity": "the film's energy over the compound's usual crystal, against free NH3 and H2O at 0 K, in meV per cation", "methods_and_checks": ["Single points, in VASP unless another code is named, on r²SCAN+rVV10 structures that the learned potential PET-MAD searched, at 0 K with static nuclei. One-shot HSE06 is HSE06's energy and levels on r²SCAN+rVV10's orbitals, without self-consistency. It hasn't been checked against measurements. A search with twice the effort, from another seed, found a lower form, by over 0.02 J/m², in 3 of 34 films with an ending or moved ions that keep their phase. The largest gain was 0.09 J/m², or 8% of their mean surface energy. The records give the forms so found, but a film with no such start may have missed as much."], "members": [{"member": "n = 1", "note": "A film that we count as having left this phase is 0.15 J/m² lower in r²SCAN+rVV10. Any faces with which it leaves its phase are passed over, so its faces needn't be those that it has at other thicknesses.", "r²SCAN+rVV10": 791.2, "r²SCAN": 739.5, "PBEsol": 671.2, "LDA": 728.4, "one-shot HSE06": 692.3, "HSE06": 690.3}, {"member": "n = 3", "note": "A film that we count as having left this phase is 0.13 J/m² lower in r²SCAN+rVV10. Any faces with which it leaves its phase are passed over, so its faces needn't be those that it has at other thicknesses.", "r²SCAN+rVV10": 1015.5, "r²SCAN": 971.4, "PBEsol": 880.7, "LDA": 938.3, "one-shot HSE06": 906.5, "HSE06": 904.4}], "agreement": {"margin": 3.0, "all methods": {"on_each_member's_sign": {"agree": 2, "disagree": 0}, "on_each_pair's_order": {"agree": 1, "disagree": 0}}, "r²SCAN against r²SCAN+rVV10": {"on_each_member's_sign": {"agree": 2, "disagree": 0}, "on_each_pair's_order": {"agree": 1, "disagree": 0}, "mean_difference": -47.9, "mean_absolute_difference_as_percent_of_the_mean_size": 5.3, "mean_absolute_difference_in_changes_between_members_as_percent_of_their_mean_size": 3.4}, "PBEsol against r²SCAN+rVV10": {"on_each_member's_sign": {"agree": 2, "disagree": 0}, "on_each_pair's_order": {"agree": 1, "disagree": 0}, "mean_difference": -127.0, "mean_absolute_difference_as_percent_of_the_mean_size": 14.1, "mean_absolute_difference_in_changes_between_members_as_percent_of_their_mean_size": 6.6}, "LDA against r²SCAN+rVV10": {"on_each_member's_sign": {"agree": 2, "disagree": 0}, "on_each_pair's_order": {"agree": 1, "disagree": 0}, "mean_difference": -70.0, "mean_absolute_difference_as_percent_of_the_mean_size": 7.7, "mean_absolute_difference_in_changes_between_members_as_percent_of_their_mean_size": 6.4}, "one-shot HSE06 against r²SCAN+rVV10": {"on_each_member's_sign": {"agree": 2, "disagree": 0}, "on_each_pair's_order": {"agree": 1, "disagree": 0}, "mean_difference": -104.0, "mean_absolute_difference_as_percent_of_the_mean_size": 11.5, "mean_absolute_difference_in_changes_between_members_as_percent_of_their_mean_size": 4.5}, "HSE06 against r²SCAN+rVV10": {"on_each_member's_sign": {"agree": 2, "disagree": 0}, "on_each_pair's_order": {"agree": 1, "disagree": 0}, "mean_difference": -106.0, "mean_absolute_difference_as_percent_of_the_mean_size": 11.7, "mean_absolute_difference_in_changes_between_members_as_percent_of_their_mean_size": 4.5}}}, {"quantity": "the film's gap, in eV", "methods_and_checks": ["Single points, in VASP unless another code is named, on r²SCAN+rVV10 structures that the learned potential PET-MAD searched, at 0 K with static nuclei. One-shot HSE06 is HSE06's energy and levels on r²SCAN+rVV10's orbitals, without self-consistency. The crystals' ionisation energies in HSE06, one-shot or self-consistent, against 9 from photoemission on oxides and GaN: 7% off on average (our mark is 10%), and 3 are too large in size; the changes between them are 71% off (mark 50%), and 24 of 27 go the right way. This missed our marks. A search with twice the effort, from another seed, found a lower form, by over 0.02 J/m², in 3 of 34 films with an ending or moved ions that keep their phase. The largest gain was 0.09 J/m², or 8% of their mean surface energy. The records give the forms so found, but a film with no such start may have missed as much. With hydrogen on the faces, the levels depend on which of several nearly tied arrangements is lowest. In 33 of our first 94 watered films with several forms, those within 0.1 eV of each other differed by over 0.5 eV in the vacuum's step, and by up to 1.9 eV, or 30% of an ionisation energy. One-shot gaps are wider than self-consistent ones by 10% in TiO2, 32% in CeO2, and within 5% of them in our other compounds that had both."], "members": [{"member": "n = 1", "note": "A film that we count as having left this phase is 0.15 J/m² lower in r²SCAN+rVV10. Any faces with which it leaves its phase are passed over, so its faces needn't be those that it has at other thicknesses.", "r²SCAN+rVV10": 4.34, "one-shot HSE06": 5.4, "HSE06": 5.19}, {"member": "n = 3", "note": "A film that we count as having left this phase is 0.13 J/m² lower in r²SCAN+rVV10. Any faces with which it leaves its phase are passed over, so its faces needn't be those that it has at other thicknesses.", "r²SCAN+rVV10": 3.75, "one-shot HSE06": 4.44, "HSE06": 4.32}], "agreement": {"margin": 0.05, "all methods": {"on_each_member's_sign": {"agree": 2, "disagree": 0}, "on_each_pair's_order": {"agree": 1, "disagree": 0}}, "one-shot HSE06 against r²SCAN+rVV10": {"on_each_member's_sign": {"agree": 2, "disagree": 0}, "on_each_pair's_order": {"agree": 1, "disagree": 0}, "mean_difference": 0.875, "mean_absolute_difference_as_percent_of_the_mean_size": 21.6, "mean_absolute_difference_in_changes_between_members_as_percent_of_their_mean_size": 62.7}, "HSE06 against r²SCAN+rVV10": {"on_each_member's_sign": {"agree": 2, "disagree": 0}, "on_each_pair's_order": {"agree": 1, "disagree": 0}, "mean_difference": 0.71, "mean_absolute_difference_as_percent_of_the_mean_size": 17.6, "mean_absolute_difference_in_changes_between_members_as_percent_of_their_mean_size": 47.5}}}, {"quantity": "the crystal's ionisation energy through the film's faces, as their mean, in eV", "methods_and_checks": ["Single points, in VASP unless another code is named, on r²SCAN+rVV10 structures that the learned potential PET-MAD searched, at 0 K with static nuclei. One-shot HSE06 is HSE06's energy and levels on r²SCAN+rVV10's orbitals, without self-consistency. The crystals' ionisation energies in HSE06, one-shot or self-consistent, against 9 from photoemission on oxides and GaN: 7% off on average (our mark is 10%), and 3 are too large in size; the changes between them are 71% off (mark 50%), and 24 of 27 go the right way. This missed our marks. A search with twice the effort, from another seed, found a lower form, by over 0.02 J/m², in 3 of 34 films with an ending or moved ions that keep their phase. The largest gain was 0.09 J/m², or 8% of their mean surface energy. The records give the forms so found, but a film with no such start may have missed as much. With hydrogen on the faces, the levels depend on which of several nearly tied arrangements is lowest. In 33 of our first 94 watered films with several forms, those within 0.1 eV of each other differed by over 0.5 eV in the vacuum's step, and by up to 1.9 eV, or 30% of an ionisation energy. One-shot gaps are wider than self-consistent ones by 10% in TiO2, 32% in CeO2, and within 5% of them in our other compounds that had both."], "members": [{"member": "n = 1", "note": "A film that we count as having left this phase is 0.15 J/m² lower in r²SCAN+rVV10. Any faces with which it leaves its phase are passed over, so its faces needn't be those that it has at other thicknesses.", "r²SCAN+rVV10": 6.4, "one-shot HSE06": 7.11, "HSE06": 7.03}, {"member": "n = 3", "note": "A film that we count as having left this phase is 0.13 J/m² lower in r²SCAN+rVV10. Any faces with which it leaves its phase are passed over, so its faces needn't be those that it has at other thicknesses.", "r²SCAN+rVV10": 5.44, "one-shot HSE06": 6.15, "HSE06": 6.04}], "agreement": {"margin": 0.05, "all methods": {"on_each_member's_sign": {"agree": 2, "disagree": 0}, "on_each_pair's_order": {"agree": 1, "disagree": 0}}, "one-shot HSE06 against r²SCAN+rVV10": {"on_each_member's_sign": {"agree": 2, "disagree": 0}, "on_each_pair's_order": {"agree": 1, "disagree": 0}, "mean_difference": 0.71, "mean_absolute_difference_as_percent_of_the_mean_size": 12.0, "mean_absolute_difference_in_changes_between_members_as_percent_of_their_mean_size": 0.0}, "HSE06 against r²SCAN+rVV10": {"on_each_member's_sign": {"agree": 2, "disagree": 0}, "on_each_pair's_order": {"agree": 1, "disagree": 0}, "mean_difference": 0.615, "mean_absolute_difference_as_percent_of_the_mean_size": 10.4, "mean_absolute_difference_in_changes_between_members_as_percent_of_their_mean_size": 3.1}}}, {"quantity": "the mean surface stress, in N/m", "methods_and_checks": ["Single points, in VASP unless another code is named, on r²SCAN+rVV10 structures that the learned potential PET-MAD searched, at 0 K with static nuclei. One-shot HSE06 is HSE06's energy and levels on r²SCAN+rVV10's orbitals, without self-consistency. It hasn't been checked against measurements. A search with twice the effort, from another seed, found a lower form, by over 0.02 J/m², in 3 of 34 films with an ending or moved ions that keep their phase. The largest gain was 0.09 J/m², or 8% of their mean surface energy. The records give the forms so found, but a film with no such start may have missed as much."], "members": [{"member": "n = 1", "note": "A film that we count as having left this phase is 0.15 J/m² lower in r²SCAN+rVV10. Any faces with which it leaves its phase are passed over, so its faces needn't be those that it has at other thicknesses.", "r²SCAN+rVV10": 4.47}, {"member": "n = 3", "note": "A film that we count as having left this phase is 0.13 J/m² lower in r²SCAN+rVV10. Any faces with which it leaves its phase are passed over, so its faces needn't be those that it has at other thicknesses.", "r²SCAN+rVV10": 3.96}]}]}